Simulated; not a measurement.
{"formula": "ZrMnNiAl5", "space_group": "I4mm", "property": "plasma frequency and Fermi velocity", "method": {"name": "r²SCAN", "program": "The DFT code and BoltzTraP2 26.3.1", "known_error": "In our tests on 28 metals, its plasma frequencies missed the measured ones by 13% in the median and were mostly too high, most of all in the magnets Fe and FeSn, at 1.7 and 2.6 times the measured."}, "notes": ["BoltzTraP2 interpolated the bands from 161 irreducible k-points. The sums over the Fermi surface are at 300 K, without spin–orbit coupling. The plasma frequency is Drude's, unscreened. All electrons are taken to have one mean free path λ, which isn't calculated. Correlations that make electrons heavier are left out.", "These are the figures of the magnetic order that is given, and can change much with that order.", "The remaining notes are on the crystal's structure and ground state.", "r²SCAN can give a metal moments that are too large, or that the real one lacks, and can choose the wrong order."], "values": {"plasma_frequency_eV": 3.31, "rms_fermi_velocity_1e5_m_per_s": 3.25, "resistivity_times_mean_free_path_1e-16_ohm_m2": 18.9, "lowest_plasma_frequency_eV": 2.5, "highest_plasma_frequency_eV": 3.65, "resistivity_times_mean_free_path_along_best_axis_1e-16_ohm_m2": 18.1, "resistivity_times_mean_free_path_along_worst_axis_1e-16_ohm_m2": 20.8, "spin_polarisation_of_current_percent": 39}, "structure": {"cell": {"a": 4.012, "c": 14.897}, "sites": [["Zr", "2a", 0, 0, 0], ["Mn", "2a", 0, 0, 0.241], ["Ni", "2a", 0, 0, 0.7574], ["Al", "2a", 0, 0, 0.4927], ["Al", "4b", 0, 0.5, 0.1405], ["Al", "4b", 0, 0.5, 0.3533]], "relaxed_in": "r²SCAN", "starting_structure": "a calculated one from the Open Quantum Materials Database"}, "ground_state": {"method": "r²SCAN", "program": "dft", "energy_above_hull_meV_per_atom": 55, "magnetic_order": "ferromagnetic"}, "notes_on_the_results": {"notes": ["The plasma frequency is 3.65 eV in the ab plane and 2.50 along c, with a root mean square of 3.31.", "The resistivity times λ is 18.1 × 10⁻¹⁶ Ω m² in the ab plane and 20.8 along c, with a harmonic mean of 18.9.", "The mean plasma frequency is 2.76 eV for the majority spin and 1.83 eV for the minority spin, which add in squares. In these sums the two spins have 0.10 and 0.49 states per eV and atom, with root-mean-square velocities of 6.67 and 1.97 × 10⁵ m/s. With one relaxation time, the current's spin polarisation is 39%, in favour of the majority spin."]}, "run_times": {"this_property": ["r²SCAN single point with band energies, 3 runs (8 atoms, 800 k-points, spin-polarised): from 9 s (bands at 65 k-points) to 24 s (bands at 320 k-points) on 16 vCPUs (AMD EPYC), summing to 45 s.", "BoltzTraP2, band interpolation and Boltzmann transport, 2 runs (8 atoms, 8 bands): 7 s (65 irreducible k-points) and 7 s (161 irreducible k-points) on 4 vCPUs (AMD EPYC).", "Together these used 13 vCPU-minutes."]}}